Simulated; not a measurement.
{"step": "CH3CC* → CH2CC* + H*", "face": "Ni(111)", "about": "Part of a network of reactions for the thermal atomic layer deposition of Ni on itself. The slab was cut from the crystal at rev-vdW-DF2's lattice (a = 3.497 Å), and is 6.1 Å thick, with its lowest 50% of atoms held. It's a magnet in rev-vdW-DF2, with up to 0.7 μB on an atom, and the learned potentials that proposed its structures take no spin. In rev-vdW-DF2's tests of this slab with Cl, CO and an adatom, a finer k-mesh than the energies' moved an energy of adsorption by up to 0.01 eV (0.8%), a wider cell (where the site was the same) by 0.007 eV (0.4%), and more held layers by 0.01 eV (0.6%), where the percentages are of those energies' mean size. r²SCAN+rVV10 makes the clean slab a stronger magnet than rev-vdW-DF2 does (0.81 μB an atom against 0.65), and can stand apart on it: counted from CH₄ and H₂, it puts a C atom 0.48 eV higher, against at most 0.13 on the pure metals without spin.", "method": "Plane-wave PAW DFT in our DFT code. rev-vdW-DF2 made the structures and vibrations, from starts that learned potentials proposed, and r²SCAN+rVV10, optB88-vdW and RPBE are single points on those structures. optB88-vdW is close kin to rev-vdW-DF2, so their agreement shows little, and RPBE has no dispersion, so it binds large fragments too weakly. A star marks what is adsorbed. Each fragment is alone in its cell on a clean face, where a film that grows is crowded and rough. Energies are electronic, with no zero-point energy unless they say so. The slab is Ni64, with its lowest 32 atoms held, in a cell of 0.85 nm² by 22.5 Å, with a dipole correction. Its k-mesh is 2×2 shifted for structures and 3×3 shifted for energies, which are extrapolated from a Gaussian smearing of 0.2 eV. Each energy had a search for lower electronic states. rev-vdW-DF2's also tested for a magnet, and the other methods have spin only where it found one. Wavenumbers are with the slab held still, so by the reduced mass the stretch of a bond to one of its atoms is too low, by up to about half where that atom is much the lighter. Reactants and products are each at their lowest found, and apart, from runs that aren't among those timed here. Atoms count as bonded within 1.22 times the sum of their covalent radii plus 0.1 Å, and hollows of different stacking aren't told apart.", "search": "The learned potential PET-MAD began 18 scans and 40 guesses with the bonds half made, and refined the lowest, which it also tried at 24 other places. Another learned potential climbed from 32 copies of the lowest tops. DFT tried 2 of the lowest paths, and a lower one may exist. Moves between sites and conformers are taken to be faster than the step. One calculator jumped between all these structures, which is the likely cause of any warning on its trajectory's energy.", "known_errors": ["Against 15 barriers of small molecules on Ru, Rh, Ir and NiAl, derived from measurements (three are those of functionals that match molecular beams, one of them RPBE), the mean absolute error was 0.41 eV (46% of the mean size) in rev-vdW-DF2, 0.50 (55%) in r²SCAN+rVV10, 0.35 (39%) in optB88-vdW and 0.16 (18%) in RPBE. On average rev-vdW-DF2 put the 7 from the gas 0.56 eV (77%) too low, the 5 splittings on the surface 0.29 eV (31%) too low and the 3 recombinations 0.28 eV (22%) too high. In rev-vdW-DF2, 29 differences between them of over 0.2 eV (0.87 on average) were 58% off, and 86% had the right sign. So rev-vdW-DF2 missed our pass mark (0.2 eV and 25%, with differences under 50% off and 85% right in sign). RPBE met it. Trends between faces are barely tested. No measured case had a halogen, a precursor or a large ligand, or was on Mo or a silicide.", "A random 162 steps were searched again on PET-MAD alone, about three times as hard and from another seed. In rev-vdW-DF2 its top was over 0.1 eV lower (about 14% of a typical barrier) in 24, and that much higher in 11. Only 10 of the lower ones were converged saddles that lead to the products, and those were at most 0.5 eV lower.", "As a test of the program alone, VASP made r²SCAN+rVV10 single points on the same structures for 1099 steps of smaller fragments without spin. Its barriers differed from our DFT code's by a mean 0.004 eV (0.6% of their mean size), and by at most 0.03."], "outcome": "The top is a saddle that was converged on DFT's forces, with a negative curvature along its mode. DFT relaxations from its two sides gave the structures before and after it. Those could stop at 0.05 eV/Å, so either may be a shelf and no true minimum.", "top_above_the_reactants_eV": {"rev-vdW-DF2": 0.78, "r²SCAN+rVV10": 0.79, "optB88-vdW": 0.87, "RPBE": 0.96, "range": "0.18 eV, 21% of their mean size (0.09 eV without RPBE)"}, "reaction_energy_eV": {"rev-vdW-DF2": 0.19, "r²SCAN+rVV10": 0.13, "optB88-vdW": 0.24, "RPBE": 0.38, "range": "0.25 eV, 106% of their mean size (0.11 eV without RPBE)", "signs": "agree"}, "rates": {"about": "By transition-state theory, at kT/h over the highest in free energy of the top and the two sides, with no tunnelling, diffusion or count of equivalent paths. Where two fragments meet, a constant is per site, and is to be multiplied by both coverages. The adsorbate's atoms vibrate harmonically on a rigid slab, with imaginary modes and those under 50 cm⁻¹ raised to that, which understates the entropy of what is loosely bound.", "°C": [200, 300, 400], "forward": {"rev-vdW-DF2_zero_point_change_to_the_top_eV": -0.16, "rev-vdW-DF2_prefactor_over_the_top_at_300_°C_per_s": "3.2e+12", "log10_rate_constant_per_s": {"rev-vdW-DF2": [5.9, 7.1, 7.9], "r²SCAN+rVV10": [5.7, 6.9, 7.8], "optB88-vdW": [4.8, 6.2, 7.2], "RPBE": [3.9, 5.4, 6.5], "range": [2.0, 1.7, 1.4], "range_without_RPBE": [1.1, 0.9, 0.7]}}, "backward": {"rev-vdW-DF2_zero_point_change_to_the_top_eV": -0.02, "rev-vdW-DF2_prefactor_over_the_top_at_300_°C_per_s": "1.1e+13", "log10_rate_constant_per_s": {"rev-vdW-DF2": [6.9, 8.1, 8.8], "r²SCAN+rVV10": [6.2, 7.4, 8.3], "optB88-vdW": [6.5, 7.7, 8.5], "RPBE": [7.0, 8.1, 8.9], "range": [0.8, 0.7, 0.6], "range_without_RPBE": [0.7, 0.7, 0.5]}}}, "in_rev-vdW-DF2": {"apart": {"CH3CC*": "C to 3 Ni (×2)", "CH2CC*": "C to 3 Ni (×2); C to 1 Ni", "H*": "H to 3 Ni"}, "along_the_path": {"before": {"eV_against_the_top_on_the_structures_mesh": -0.77, "parting_C3–H5_Å": 1.1, "bonded": "C to 3 Ni (×2)"}, "top": {"eV_against_the_top_on_the_structures_mesh": 0.0, "parting_C3–H5_Å": 1.58, "bonded": "C to 3 Ni (×2); C to 1 Ni; H to 1 Ni"}, "after": {"eV_against_the_top_on_the_structures_mesh": -0.42, "parting_C3–H5_Å": 2.42, "bonded": "C to 3 Ni (×2); C to 1 Ni; H to 3 Ni"}}, "at_the_top": {"bonds_to_the_slab_Å": {"C1–Ni(s)": [1.82, 1.95, 1.95], "C2–Ni(s)": [2.03, 2.06, 2.06], "C3–Ni(s)": [2.07], "H5–Ni(s)": [1.55]}, "own_bonds_Å": {"C1–C2": 1.35, "C2–C3": 1.44, "C3–H4": 1.1, "C3–H6": 1.1}, "bader_charge_e": -0.67, "bader_charges_e": {"C1": -0.37, "C2": -0.36, "C3": -0.04, "H4": 0.07, "H5": -0.04, "H6": 0.07}, "work_function_eV": {"clean": 5.33, "with_it": 4.74}, "d_band_centre_of_the_bonded_atoms_when_clean_eV": -1.46, "moment_of_the_cell_μB": {"clean": 41.45, "with_it": 40.09}, "largest_move_of_a_slab_atom_Å": 0.18, "wavenumbers_cm-1": "988i 127 193 268 321 366 368 410 545 832 913 1031 1044 1394 1553 1702 2989 3062", "structure_Å": "C1 0.00 0.00 1.25; C2 0.00 -1.33 1.48; C3 0.03 -2.56 2.23; H4 -0.88 -2.82 2.77; H5 0.10 -3.88 1.36; H6 0.95 -2.77 2.78; Ni(s) -1.34 -0.73 0.03; Ni(s) -0.01 1.45 0.14; Ni(s) 1.33 -0.73 0.03; Ni(s) 0.00 -2.88 0.18"}}, "run_times": ["a search for a fragment's poses with the learned potential PET-MAD (70 atoms): 386 s on 16 vCPUs (AMD EPYC).", "a search for a step's saddles with the learned potential PET-MAD (70 atoms): 926 s on 16 vCPUs (AMD EPYC).", "rev-vdW-DF2 search for a saddle and its ends in our DFT code, with the learned potential PET-MAD choosing the steps, 2 runs (70 atoms): 537 to 634 s each on 16 vCPUs (AMD EPYC, Intel Xeon).", "rev-vdW-DF2 relaxation of a slab in our DFT code (64 atoms): 78 s on 16 vCPUs (AMD EPYC).", "rev-vdW-DF2 single point on a slab in our DFT code, with a search for lower electronic states, 3 runs (64 to 70 atoms): 145 to 200 s each on 16 vCPUs (AMD EPYC, Intel Xeon).", "r²SCAN+rVV10 single point on a slab in our DFT code, with a search for lower electronic states, 2 runs (64 to 70 atoms): 407 to 550 s each on 16 vCPUs (AMD EPYC, Intel Xeon).", "optB88-vdW single point on a slab in our DFT code, with a search for lower electronic states, 2 runs (64 to 70 atoms): 158 to 164 s each on 16 vCPUs (AMD EPYC).", "RPBE single point on a slab in our DFT code, with a search for lower electronic states, 2 runs (64 to 70 atoms): 316 to 380 s each on 16 vCPUs (Intel Xeon).", "searches for saddles and their ends with a learned potential, and not DFT (70 atoms): 15 s on one shared H100.", "rev-vdW-DF2 force constants of an adsorbate by finite differences in our DFT code (70 atoms): 2,072 s on 16 vCPUs (Intel Xeon)."]}